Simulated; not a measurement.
{"formula": "Y2Pd5Ga5", "space_group": "Pmmm", "property": "orbital make-up of the electronic states", "method": {"name": "r²SCAN, with Löwdin's projections of the states", "program": "our DFT code", "known_error": "In our tests on 61 crystals, our DFT code and VASP agreed within 0.05 eV on a centre and 1 point on a share nine times in ten, but another choice of orbitals often changes a share by 10 to 60% of itself, and typically moves a centre by 0.1 eV, or by 0.3 for an early metal's d and 0.7 for a metal's p."}, "notes": ["Our DFT code projects the states on free atoms' orbitals, made orthogonal by Löwdin's method, and our own script averages over energy, so counts and shares are approximate.", "A shell's centre is the mean energy of the middle 80% of its filled states, over all its element's atoms, and its marks are the means around their 10% and 90% points. Its count includes its share of the bonds, so a formally empty shell has one too.", "Energies are from the Fermi level, and states are counted down to −12 eV, or −17 for Y 4d, Ga 4s and Ga 4p. A shell may have gaps between its marks, so its centre is a mean and needn't be a level. Weight in a distant band can pull a mark far out, and the centre too.", "Densities of states are of both spins, and are converged to about 5%, except beside narrow peaks and in dips. Those at the Fermi level are averaged over about 0.1 eV, so beside a steep edge they take in its tail.", "The rest of the states lies in shells that aren't named, such as most elements' outer s, or in no orbital, as between the atoms. Most metals' empty p shells aren't projected on, so their neighbours' counts and shares take in part of that weight.", "The d shell of Y is wide enough to take in part of the neighbours' states, so its weight in the filled states and at the Fermi level can be too high."], "structure": {"cell": {"a": 4.279, "b": 5.263, "c": 9.256}, "sites": [["Y", "1a", 0, 0, 0], ["Y", "1g", 0, 0.5, 0.5], ["Pd", "1d", 0.5, 0, 0.5], ["Pd", "2q", 0, 0, 0.3119], ["Pd", "2r", 0, 0.5, 0.1636], ["Ga", "1f", 0.5, 0.5, 0], ["Ga", "4v", 0.5, 0.2543, 0.2621]], "relaxed_in": "r²SCAN", "starting_structure": "a calculated one from the Alexandria database"}, "values": {"filled_shells": {"Y 4d": {"electrons_per_atom": 1.9, "centre_eV": -2.4, "lower_mark_eV": -6.4, "upper_mark_eV": -0.2}, "Pd 4d": {"electrons_per_atom": 9.3, "centre_eV": -3.43, "lower_mark_eV": -5.0, "upper_mark_eV": -1.8}, "Ga 4s": {"electrons_per_atom": 1.0, "centre_eV": -7.09, "lower_mark_eV": -9.7, "upper_mark_eV": -2.2}, "Ga 4p": {"electrons_per_atom": 2.3, "centre_eV": -3.48, "lower_mark_eV": -7.7, "upper_mark_eV": -0.5}}, "states_at_the_fermi_level_per_eV_per_atom": 0.47, "mean_states_per_eV_per_atom_in_ranges_from_the_fermi_level": {"−1.5 to 0 eV": 0.47, "−0.3 to 0 eV": 0.51, "0 to 0.3 eV": 0.4, "0 to 1.5 eV": 0.33}, "shares_at_the_fermi_level_percent": {"Ga 4p": 39, "Y 4d": 27, "Pd 4d": 23, "Ga 4s": 4, "the rest": 8}, "states_at_the_fermi_level_per_eV_per_atom_of_its_element": {"Y 4d": 0.75, "Pd 4d": 0.26, "Ga 4s": 0.042, "Ga 4p": 0.44}}, "ground_state": {"method": "r²SCAN", "program": "our DFT code", "energy_above_hull_meV_per_atom": 27, "magnetic_order": "none"}, "notes_on_the_results": {"notes": ["Within 1.5 eV of the Fermi level the density of states, per eV and atom and averaged over about 0.1 eV, is highest (0.61) at −0.55 eV. Within 1.5 eV of the Fermi level it is lowest (0.24) at the upper end of that range."]}, "run_times": {"this_property": ["Our DFT code, r²SCAN single point with density of states (12 atoms, 224 k-points, 1,365-point k-mesh for the density of states): 29 s on 16 vCPUs (AMD EPYC)."]}}